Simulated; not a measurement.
{"formula": "NbNi6Zn5", "space_group": "P2/m", "property": "plasma frequency and Fermi velocity", "method": {"name": "r²SCAN", "program": "The DFT code and BoltzTraP2 26.3.1", "known_error": "In our tests on 28 metals, its plasma frequencies missed the measured ones by 13% in the median and were mostly too high, most of all in the magnets Fe and FeSn, at 1.7 and 2.6 times the measured."}, "notes": ["BoltzTraP2 interpolated the bands from 8222 irreducible k-points. The sums over the Fermi surface are at 300 K, without spin–orbit coupling. The plasma frequency is Drude's, unscreened. All electrons are taken to have one mean free path λ, which isn't calculated. Correlations that make electrons heavier are left out."], "values": {"plasma_frequency_eV": 2.79, "rms_fermi_velocity_1e5_m_per_s": 2.84, "resistivity_times_mean_free_path_1e-16_ohm_m2": 21.1, "lowest_plasma_frequency_eV": 2.27, "highest_plasma_frequency_eV": 3.48, "resistivity_times_mean_free_path_along_best_axis_1e-16_ohm_m2": 15.0, "resistivity_times_mean_free_path_along_worst_axis_1e-16_ohm_m2": 27.5}, "structure": {"cell": {"a": 4.253, "b": 5.453, "c": 6.319, "beta": 98.76}, "sites": [["Nb", "1a", 0, 0, 0], ["Ni", "2j", 0.5, 0.2543, 0], ["Ni", "4o", 0.148, 0.2544, 0.3356], ["Zn", "1b", 0, 0.5, 0], ["Zn", "2m", 0.3552, 0, 0.6642], ["Zn", "2n", 0.3498, 0.5, 0.6695]], "relaxed_in": "r²SCAN", "starting_structure": "a calculated one from the Alexandria database"}, "ground_state": {"method": "r²SCAN", "program": "dft", "energy_above_hull_meV_per_atom": 32, "magnetic_order": "none"}, "notes_on_the_results": {"notes": ["The plasma frequency is 3.48 eV at 4° from the normal to the bc plane, 2.48 along b and 2.27 at 4° from c, with a root mean square of 2.79. On their own k-mesh, these sums have 0.45 states per eV and atom at the Fermi level.", "The resistivity times λ is 15.0 × 10⁻¹⁶ Ω m² at 3° from the normal to the bc plane, 25.7 along b and 27.5 at 3° from c, with a harmonic mean of 21.1."]}, "run_times": {"this_property": ["r²SCAN single point with band energies, 19 runs (12 atoms, 324 k-points): from 13 s (bands at 158 k-points) to 36 s (bands at 1,027 k-points) on 16 vCPUs, summing to 8.3 min.", "BoltzTraP2, band interpolation and Boltzmann transport, 4 runs (12 atoms): from 4 s (6 bands, 158 irreducible k-points) to 50 s (7 bands, 3,010 irreducible k-points) on 4 vCPUs (Intel Xeon), summing to 65 s.", "BoltzTraP2, band interpolation and Boltzmann transport (12 atoms, 7 bands, 8,222 irreducible k-points): 2.6 min on 32 vCPUs (AMD EPYC).", "Together these used 3.7 vCPU-hours."]}}